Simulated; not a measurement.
{"formula": "Cu2CdGeTe2Se2", "space_group": "Fmm2", "property": "plasma frequency and Fermi velocity", "method": {"name": "r²SCAN+rVV10", "program": "The DFT code and BoltzTraP2 26.3.1", "known_error": "In our tests on 28 metals, its plasma frequencies missed the measured ones by 13% in the median and were mostly too high, most of all in the magnets Fe and FeSn, at 1.7 and 2.6 times the measured."}, "notes": ["The remaining notes are on the crystal's structure and ground state.", "r²SCAN+rVV10 puts Cu's and Ag's filled d levels too high, so such a compound's gap is typically 0.6 to 1.1 eV too narrow, and can close."], "caution": "Some of these results are doubtful; see the notes after them.", "values": {"plasma_frequency_eV": null, "rms_fermi_velocity_1e5_m_per_s": null, "resistivity_times_mean_free_path_1e-16_ohm_m2": null}, "structure": {"cell": {"a": 8.407, "b": 8.452, "c": 11.439}, "sites": [["Cu", "8b", 0.25, 0.25, 0], ["Cd", "4a", 0, 0, 0.2255], ["Ge", "4a", 0, 0, 0.732], ["Te", "8c", 0, 0.2381, 0.8752], ["Se", "8d", 0.2285, 0, 0.6016]], "relaxed_in": "r²SCAN+rVV10", "starting_structure": "a calculated one from the Open Quantum Materials Database"}, "ground_state": {"method": "r²SCAN+rVV10", "program": "dft", "energy_above_hull_meV_per_atom": 30, "magnetic_order": "none"}, "notes_on_the_results": {"notes": ["BoltzTraP2 interpolated the bands from 1229 irreducible k-points. The sums over the Fermi surface are at 300 K, without spin–orbit coupling. The plasma frequency is Drude's, unscreened. All electrons are taken to have one mean free path λ, which isn't calculated. Correlations that make electrons heavier are left out. The figures below failed a check, so they are only a guide, and aren't given as values.", "The plasma frequency is 0.18 eV along a, 0.14 along b and 0.14 along c, with a root mean square of 0.15. The root-mean-square velocity is 2.55 × 10⁵ m/s.", "The resistivity times λ is 4400 × 10⁻¹⁶ Ω m² along a, 7500 along c and 8100 along b, with a harmonic mean of 6200. A product of over 999 isn't given as a value, since it is only rough, and the k-mesh's noise can make it far too low.", "With under 0.02 states per eV and atom at the Fermi level the sums are unsure, since the k-meshes may miss or misjudge such small pockets of carriers. The valence and conduction bands overlap by next to nothing, if at all, so the number of carriers depends strongly on the temperature.", "A plasma frequency under 0.2 eV may be mostly the k-mesh's noise."]}, "run_times": {"this_property": ["r²SCAN+rVV10 single point with band energies, 7 runs (8 atoms, 245 k-points): from 14 s (bands at 79 k-points) to 68 s (bands at 1,229 k-points) on 16 vCPUs (AMD EPYC), summing to 3.6 min.", "BoltzTraP2, band interpolation and Boltzmann transport, 4 runs (8 atoms, 4 bands): from 2 s (79 irreducible k-points) to 7 s (1,229 irreducible k-points) on 4 vCPUs (AMD EPYC), summing to 14 s.", "Together these used 59 vCPU-minutes."]}}